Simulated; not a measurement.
{"formula": "Ag2ZnIn2S5", "space_group": "Cm", "property": "point defect", "of": {"defect": "Zn vacancy"}, "method": {"name": "r²SCAN supercell at one k-point, searched from several starting structures in PBEsol, corrected for its size, and set against HSE06's band edges", "program": "VASP 6.6.1, with our DFT code for the band edges and the permittivity, and pydefect 0.10.1 for the correction", "known_error": "This sort of defect wasn't checked systematically, but donors' levels deeper than 0.1 eV were 0.4 eV from measured ones on average, and anion vacancies' 0.6 eV; formation energies were 0.5 eV off for Schottky and Frenkel pairs, nearly all in halides, and a like calculation of neutral oxygen vacancies was 0.8 eV off."}, "notes": ["Charges from +2 to −2 were calculated, in a supercell of 50 atoms whose images lie 9.9 Å apart. There, at one mean-value k-point, away from Γ, VASP relaxed 26 defect structures with PBEsol, and then, with r²SCAN, the best at each charge that the defect held. A relaxation stops, often at its first step in the second functional, once it is predicted to gain under 4 meV more in the first or 8 meV in the second, and that gain is counted. One that runs out of steps may have up to 50 meV left. The size correction (after Kumagai and Oba) uses a static permittivity of 9.2 to 10.2 by axis.", "The remaining notes are on the crystal's structure and ground state.", "r²SCAN puts Cu's and Ag's filled d levels too high, so such a compound's gap is typically 0.6 to 1.1 eV too narrow, and can close."], "caution": "Some of these results are doubtful; see the notes after them.", "structure": {"cell": {"a": 20.972, "b": 3.984, "c": 5.849, "beta": 106.12}, "sites": [["Ag", "2a", 0, 0, 0], ["Ag", "2a", 0.2118, 0, 0.206], ["Zn", "2a", 0.4117, 0, 0.4127], ["In", "2a", 0.6032, 0, 0.6118], ["In", "2a", 0.8092, 0, 0.8003], ["S", "2a", 0.1066, 0, 0.8678], ["S", "2a", 0.3167, 0, 0.067], ["S", "2a", 0.5033, 0, 0.2746], ["S", "2a", 0.7061, 0, 0.4747], ["S", "2a", 0.903, 0, 0.6209]], "relaxed_in": "r²SCAN", "starting_structure": "a calculated one, made by putting other elements into a structure from the Materials Project or the Crystallography Open Database and relaxing it with the learned potential PET-OMat"}, "values": {"host_band_gap_eV": 1.24, "stable_charges": [0, -1, -2], "further_charges_may_be_stable": true, "transition_levels": [{"charges": "0/-1", "above_valence_band_eV": null, "below_conduction_band_eV": null}, {"charges": "-1/-2", "above_valence_band_eV": 0.98, "below_conduction_band_eV": 0.26}], "formation_energy_with_fermi_level_at_valence_band_top_eV": {"0": null, "-1": 1.49, "-2": 2.47}, "formation_energy_with_fermi_level_in_mid_gap_eV": 0.86, "growth_for_these_energies": {"favours_the_defect": "most", "chemical_potentials_from_elements_at_0_K_eV": {"Zn": -1.96}, "in_equilibrium_with": ["the phases into which the crystal would decompose, in its place", "elemental S", "solid ZnS from the Materials Project"]}, "opposite_growth": {"chemical_potentials_from_elements_at_0_K_eV": {"Zn": -1.28}, "in_equilibrium_with": ["the phases into which the crystal would decompose, in its place", "elemental Ag", "solid ZnS from the Materials Project", "solid AgInS₂ from the Materials Project", "solid AgIn₅S₈ from the Materials Project"], "adds_to_formation_energy_eV": 0.69}, "unpaired_electrons": {"-1": 1, "-2": 0}}, "ground_state": {"method": "r²SCAN", "program": "our DFT code", "energy_above_hull_meV_per_atom": 21, "magnetic_order": "none"}, "notes_on_the_results": {"notes": ["Aligned by the mean electrostatic potential, HSE06's valence-band top lies 0.47 eV below r²SCAN's, and its conduction-band bottom 0.18 eV above r²SCAN's, whose gap is 0.60 eV with the supercell's settings. Unless it is said below, a deep level stays put while those edges move, so its depth changes by that edge's shift.", "The level (0/−1) isn't given: a further hole may well be held like the one before it, but this method can't show how deeply. It isn't known whether the defect can turn positive.", "At a charge of −2, its 4 nearest S (at first 2.28 to 2.41 Å away) move about 0.05 Å inwards. At a charge of −1, with one unpaired electron and 61% of the atoms' spin on three S and two Ag, its 4 nearest S (at first 2.28 to 2.41 Å away) move about 0.05 Å inwards.", "These energies put the crystal 21 meV per atom above its competing phases of other formulas, which is within the functional's error, so it is taken as level with them, which narrows the chemical potentials' range or fixes them.", "The following capture's numbers are only for information, and aren't settled, since its level may in truth be shallow. At a charge of −2 the defect can capture a hole from the valence-band top, which frees 0.98 eV. The atoms then move, by 1.9 amu^½ Å in mass-weighted distance, and give 0.15 eV to phonons, so the emission peaks at 0.84 eV. Of that relaxation, 0.08 eV is the correction for the cell's size, mostly for the ions' polarisation beyond it. The motion and its forces are only those within the cell. They relax too little within the cell for the phonons' energy to be told from noise, but by a classical estimate the band is 0.20 eV wide at half its height at 300 K. As it came, that energy is 26 meV, for a Huang–Rhys factor of 5.7, which is only for information. The two states' parabolas cross 1.2 eV up, which is the classical barrier to capture without light. Any error in HSE06's gap passes into these energies.", "At a charge of +2 at least one starting structure didn't settle, or rearranged the whole cell, and is left out. At a charge of 0 or above, the vacancy's holes can bond the anions around it in many ways. So further starting structures brought those anions together, or moved one towards the empty site. The most promising new structures, if any, were also relaxed in r²SCAN, and count where it finds them clearly lower. A still lower one isn't ruled out. That near the conduction-band bottom, and at so high a charge, (−1/−2) may not lie in the gap at all, given the error of the correction for the cell's size.", "These further numbers aren't settled. By r²SCAN's own states, at +2, +1, 0, −1 and −2, (0/−1) lies 0.55 eV inside the valence band. A carrier in a wide orbital is counted from its band edge there, and moves with it from r²SCAN to HSE06. The energy of so spread a hole depends on the cell. At its one k-point, the perfect crystal's highest filled level lies 0.11 eV below the valence-band top.", "With the Fermi level at the conduction-band bottom, Ag on Zn's site and a distant vacancy of Ag together cost 0.7 eV less, so there this vacancy may turn into such a pair.", "These numbers aren't settled, and are only for information. With the Fermi level at the valence-band top, the formation energy came out at 1.38 eV or less at a charge of 0. A bound isn't a run's energy, but that of the next charge with a weakly bound carrier added.", "With the Fermi level at the valence-band top, the formation energy is 2.24 eV at a charge of +2 and 2.33 eV at +1. By these runs those charges are never stable, and in a larger cell the defect may not keep them.", "With the Fermi level less than 0.01 eV below the conduction-band bottom its energy is below zero, so it would form until it had pushed the Fermi level back.", "The depth of the level (−1/−2) is nearly all the valence-band top's move to HSE06's and the size correction, so it may in truth be shallow."]}, "run_times": {"this_property": ["Our DFT code, r²SCAN single point (10 atoms, 40 k-points): 11 s on 4 vCPUs (Intel Xeon Platinum 8259CL).", "Our DFT code, HSE06 single point (10 atoms, 100 k-points): 4.2 min on 16 vCPUs (AMD EPYC).", "Our DFT code, r²SCAN single point with band energies (10 atoms, 100 k-points, bands at 4 k-points): 17 s on 4 vCPUs (AMD EPYC).", "Our DFT code, r²SCAN DFPT Γ-point phonons, permittivity and Born charges with their ground state (10 atoms, 160 k-points, further k-points of its own for the field's response): 12 min on 4 vCPUs (Intel Xeon Platinum 8124M).", "pydefect, finite-size charge corrections, 24 runs: 2 to 4 s each on 4 vCPUs, summing to 69 s.", "Its runs, timed or not, include those on the perfect crystal, and any on an element, but not those behind its hull of competing phases."]}}